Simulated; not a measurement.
{"formula": "TlSrRhF6", "space_group": "Imma", "property": "spin–orbit splittings at the band edges", "method": {"name": "r²SCAN with spin–orbit coupling", "program": "dft", "known_error": "In our tests on 11 semiconductors with no atom heavier than tellurium, r²SCAN's split-off energies were typically 5% under the measured ones (in Carrier and Wei, arXiv:cond-mat/0403409), while its gaps are usually too narrow, and its spin splittings have had only one test against measurement (Sakano et al., arXiv:1205.3005)."}, "notes": ["The bands, and so the gap, were made self-consistent with spin–orbit coupling, with no atom moved.", "The crystal has an inversion, which with time reversal keeps every level twofold, so no band's spins are split.", "Coordinates of k are in the reciprocal axes of the conventional cell.", "The remaining notes are on the crystal's structure and ground state.", "In our tests on compounds of Rh, Ir, Pd, Pt or Au with oxygen or a halogen, the gap in r²SCAN was typically 30 to 50% narrower than HSE06's, which may itself be too wide."], "structure": {"cell": {"a": 7.346, "b": 8.062, "c": 10.205}, "sites": [["Tl", "4e", 0, 0.25, 0.5983], ["Sr", "4a", 0, 0, 0], ["Rh", "4c", 0.25, 0.25, 0.25], ["F", "4e", 0, 0.25, 0.1744], ["F", "4e", 0, 0.25, 0.8772], ["F", "16j", 0.2095, 0.077, 0.3834]], "relaxed_in": "r²SCAN", "starting_structure": "a calculated one from the Alexandria database"}, "values": {"r²SCAN_gap_without_the_coupling_eV": 1.38, "r²SCAN_gap_with_the_coupling_eV": 1.38, "valence_top_at": "zone-boundary point k = (0, 0, 1)", "conduction_bottom_at": "Γ", "valence_spin_splitting_meV": 0, "valence_spin_splitting_coefficient_α_eV_Å": 0, "conduction_spin_splitting_meV": 0, "conduction_spin_splitting_coefficient_α_eV_Å": 0}, "ground_state": {"method": "r²SCAN", "program": "dft", "energy_above_hull_meV_per_atom": 41, "magnetic_order": "none"}, "notes_on_the_results": {"notes": ["Without the coupling, the valence edge at the zone-boundary point k = (0, 0, 1) has three levels within 293 meV. With it, the second pair of levels there lies 113 meV lower than the first, and the third 341 meV lower. The closest fit to one threefold level has a split-off energy of 180 meV. That doesn't count as a value, since the fit misses one of the levels by 21 meV.", "Without the coupling, the conduction edge isn't a threefold level that lies clear of the other bands, so it gets no split-off energy."]}, "run_times": {"this_property": ["r²SCAN+SOC single point with band energies (18 atoms, 3×3×3 k-mesh, with a search for the band edges over many further k-points): 15 s on 16 vCPUs (Intel Xeon)."]}}